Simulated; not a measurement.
{"formula": "Mo2O3", "space_group": "R-3c", "property": "infrared spectrum", "method": {"name": "r²SCAN+U (U = 2.7 eV on Mo), from the harmonic vibrations at Γ and the Born charges, with those charges from Berry phases, and with the electronic permittivity in HSE06", "program": "dft", "known_error": "In our tests of r²SCAN on 200 measured infrared and Raman lines of 41 crystals, half of the frequencies were within 1.6% and nine in ten within 7%, soft ones worst, but no intensity was compared with a measurement; none of those tests was on a magnet."}, "notes": ["By symmetry, the optical modes are 2A1g + 5Eg, seen in Raman spectra alone; 2A2u + 4Eu, seen in infrared spectra alone; and 2A1u + 3A2g, seen in neither.", "Only a few kinds of bond are examined in naming a mode's motion, so it may also stretch others.", "The lines are at their harmonic, transverse frequencies. Stability away from Γ wasn't calculated. Intensities are areas, averaged over directions and for a mole of the formula as it's written. A relative one has the largest as 100, and is null where symmetry forbids the line. Brackets give the direction of the field that is absorbed. Only the main shares of the kinetic energy are given.", "The remaining notes are on the crystal's structure and ground state.", "The gap in r²SCAN+U may be too narrow, but a U on Mo or W can also open a gap in a crystal that is really a metal.", "r²SCAN+U can choose the wrong magnetic order, or give one to a crystal that really has none."], "caution": "Some of these results are doubtful; see the notes after them.", "values": {"infrared_active_lines": 6, "strongest_line_cm-1": 478, "its_intensity_km_per_mol": 1811, "total_intensity_km_per_mol": 3924, "highest_polar_longitudinal_frequency_cm-1": 655, "lines": [{"frequency_cm-1": 180, "symmetry": "Eg", "relative_intensity": null, "raman_active": true, "kinetic_energy": "Mo 88%"}, {"frequency_cm-1": 191, "symmetry": "A2g", "relative_intensity": null, "raman_active": false, "kinetic_energy": "Mo 96%"}, {"frequency_cm-1": 193, "symmetry": "A1g", "relative_intensity": null, "raman_active": true, "kinetic_energy": "Mo 90%"}, {"frequency_cm-1": 215, "symmetry": "Eu (⊥ c)", "relative_intensity": 0, "raman_active": false, "kinetic_energy": "Mo 94%"}, {"frequency_cm-1": 251, "symmetry": "Eg", "relative_intensity": null, "raman_active": true, "kinetic_energy": "Mo 91%"}, {"frequency_cm-1": 299, "symmetry": "A1u", "relative_intensity": null, "raman_active": false, "kinetic_energy": "Mo 100%"}, {"frequency_cm-1": 336, "symmetry": "Eg", "relative_intensity": null, "raman_active": true, "kinetic_energy": "O 87%"}, {"frequency_cm-1": 364, "symmetry": "Eu (⊥ c)", "relative_intensity": 2, "raman_active": false, "kinetic_energy": "O 94%"}, {"frequency_cm-1": 364, "symmetry": "A2u (∥ c)", "relative_intensity": 11, "raman_active": false, "kinetic_energy": "O 90%"}, {"frequency_cm-1": 383, "symmetry": "A2g", "relative_intensity": null, "raman_active": false, "kinetic_energy": "O 96%"}, {"frequency_cm-1": 449, "symmetry": "A1g", "relative_intensity": null, "raman_active": true, "kinetic_energy": "O 90%", "motion": "stretches Mo–O"}, {"frequency_cm-1": 475, "symmetry": "Eg", "relative_intensity": null, "raman_active": true, "kinetic_energy": "O 94%", "motion": "stretches Mo–O"}, {"frequency_cm-1": 478, "symmetry": "Eu (⊥ c)", "relative_intensity": 100, "raman_active": false, "kinetic_energy": "O 85%, Mo 15%", "motion": "stretches Mo–O"}, {"frequency_cm-1": 505, "symmetry": "A2u (∥ c)", "relative_intensity": 70, "raman_active": false, "kinetic_energy": "O 90%", "motion": "stretches Mo–O"}, {"frequency_cm-1": 540, "symmetry": "Eg", "relative_intensity": null, "raman_active": true, "kinetic_energy": "O 97%", "motion": "stretches Mo–O"}, {"frequency_cm-1": 568, "symmetry": "A1u", "relative_intensity": null, "raman_active": false, "kinetic_energy": "O 100%", "motion": "stretches Mo–O"}, {"frequency_cm-1": 587, "symmetry": "Eu (⊥ c)", "relative_intensity": 34, "raman_active": false, "kinetic_energy": "O 96%", "motion": "stretches Mo–O"}, {"frequency_cm-1": 650, "symmetry": "A2g", "relative_intensity": null, "raman_active": false, "kinetic_energy": "O 100%", "motion": "stretches Mo–O"}]}, "structure": {"cell": {"a": 5.293, "c": 14.885}, "sites": [["Mo", "12c", 0, 0, 0.1546], ["O", "18e", 0.3099, 0, 0.25]], "relaxed_in": "r²SCAN+U (U = 2.7 eV on Mo)", "starting_structure": "a calculated one from the Open Quantum Materials Database"}, "ground_state": {"method": "r²SCAN+U", "program": "dft", "energy_above_hull_meV_per_atom": 0, "magnetic_order": "antiferromagnetic"}, "notes_on_the_results": {"notes": ["The field's k-mesh was a little too coarse. So HSE06's response is corrected by half of the change that PBEsol+U shows from that mesh to a converged one, since HSE06's electronic permittivity changed by about that share in our tests. Uncorrected, the mean electronic permittivity is 6.80. In our tests HSE06's electronic permittivity was 5% below the measured one in MnO, and 7 to 25% below PBEsol+U's in four oxides.", "The Born charges, as means over directions and each element's atoms, are 3.37 for Mo and −2.25 for O. A line's dipole needn't follow from the mean Born charges, since their principal values run from −3.18 to −1.02 for O.", "The remaining notes are on the crystal's structure and ground state.", "The crystal's relaxation moved far from the starting structure.", "The lowest calculated mixture of competing phases rests on the fitted energy of Mo, with which that metal's compounds are usually off by 0.1 eV for each of its atoms, and seldom by over 0.3. Alloys and other metal-rich compounds of Mo are left out in r²SCAN+U, and one of them might lower the mixture.", "A U works against bonds between atoms of Mo or W, and favours moments in their place: in our tests with r²SCAN, it removed the pairs of MoO₂'s measured structure, and took the real La₂Mo₂O₇ from 9 to 67 meV per atom above the hull. Here such atoms have moments and lie near enough to bond, so those moments, the structure and any gap may be false, and the crystal may seem more stable than it is."]}, "run_times": {"this_property": ["r²SCAN+U finite-difference Γ-point phonons with their ground state (10 atoms, 108 k-points, spin-polarised): 1.8 min on 16 vCPUs (AMD EPYC).", "r²SCAN+U single point with Berry-phase polarisation, 6 runs (10 atoms, 5×5×5 k-mesh, spin-polarised): 36 to 80 s each on 4 vCPUs (AMD EPYC), summing to 7.0 min.", "HSE06 single point (10 atoms, 25 k-points, spin-polarised): 15 s on 16 vCPUs (AMD EPYC).", "HSE06 DFPT permittivity and Born charges with their ground state (10 atoms, 25 k-points, spin-polarised): 3.6 min on 16 vCPUs (AMD EPYC).", "PBEsol+U single point, 2 runs (10 atoms, spin-polarised): 4 s (108 k-points) and 17 s (7×7×7 k-mesh) on 4 vCPUs (AMD EPYC).", "PBEsol+U single point with band energies, 2 runs (10 atoms, 7×7×7 k-mesh, spin-polarised): 16 s (bands at 28 k-points) and 29 s (bands at 67 k-points) on 4 vCPUs (AMD EPYC).", "PBEsol+U DFPT permittivity and Born charges with their ground state (10 atoms, 25 k-points, spin-polarised): 37 s on 4 vCPUs (AMD EPYC).", "PBEsol+U DFPT permittivity and Born charges with their ground state (10 atoms, 108 k-points, 144-point k-mesh for the field's response in a reduced basis, 384-point k-mesh for the sum of the electric susceptibility, spin-polarised): 60 s on 16 vCPUs (AMD EPYC).", "Together these used 2.4 vCPU-hours."]}}